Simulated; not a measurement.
{"formula": "C22H34Cu2I2O4S4", "space_group": "C2/m", "property": "point defect", "of": {"defect": "C vacancy", "site_is_one_of": [["C", "4g", 0, 0.4267, 0], ["C", "8j", 0.01, 0.4624, 0.8708], ["C", "8j", 0.0252, 0.418, 0.7414], ["C", "8j", 0.0806, 0.1972, 0.0637], ["C", "8j", 0.2361, 0.265, 0.272], ["C", "8j", 0.2087, 0.1578, 0.6984]]}, "method": {"name": "r²SCAN+rVV10 supercell at one k-point, searched from several starting structures in PBEsol, corrected for its size, and set against HSE06's band edges", "program": "VASP 6.6.1, with our DFT code for the band edges and the permittivity, and pydefect 0.10.1 for the correction"}, "notes": ["Charges from +2 to −2 were calculated, in a supercell of 136 atoms whose images lie 10.2 Å apart. There, at one mean-value k-point, away from Γ, VASP relaxed 21 defect structures with PBEsol, and then, with r²SCAN+rVV10, the best at each charge that the defect held. A relaxation stops, often at its first step in the second functional, once it is predicted to gain under 4 meV more in the first or 8 meV in the second, and that gain is counted. One that runs out of steps may have up to 50 meV left. The size correction (after Kumagai and Oba) uses a static permittivity of 3.4 to 3.9 by axis. Of the six sites that C has, only three were calculated.", "Only the nearest neighbours are listed, so longer bonds may be left out.", "The remaining notes are on the crystal's structure and ground state.", "r²SCAN binds monovalent Cu in halides too weakly against divalent Cu and the metal, by 0.3 to 0.5 eV for each Cu atom in our tests against measurement. So it makes the real CuCl, CuBr and CuI unstable, and halides with less Cu too stable.", "r²SCAN+rVV10 puts Cu's and Ag's filled d levels too high, so such a compound's gap is typically 0.6 to 1.1 eV too narrow, and can close."], "caution": "Some of these results are doubtful; see the notes after them.", "values": {"stable_charges": null, "transition_levels": null, "formation_energy_with_fermi_level_at_valence_band_top_eV": null, "formation_energy_with_fermi_level_in_mid_gap_eV": null}, "structure": {"cell": {"a": 8.159, "b": 18.673, "c": 9.286, "beta": 106.4}, "sites": [["Cu", "4i", 0.1692, 0, 0.5552], ["H", "4g", 0, 0.3685, 0], ["H", "8j", 0.0825, 0.1491, 0.1324], ["H", "8j", 0.0846, 0.3668, 0.7806], ["H", "8j", 0.102, 0.4439, 0.6772], ["H", "8j", 0.0769, 0.1559, 0.627], ["H", "8j", 0.1932, 0.1954, 0.0208], ["H", "8j", 0.2156, 0.2389, 0.3716], ["H", "8j", 0.159, 0.2628, 0.7567], ["H", "8j", 0.2095, 0.1305, 0.8027], ["C", "4g", 0, 0.4267, 0], ["C", "8j", 0.01, 0.4624, 0.8708], ["C", "8j", 0.0252, 0.418, 0.7414], ["C", "8j", 0.0806, 0.1972, 0.0637], ["C", "8j", 0.2361, 0.265, 0.272], ["C", "8j", 0.2087, 0.1578, 0.6984], ["O", "8j", 0.086, 0.2608, 0.1493], ["S", "8j", 0.1765, 0.3974, 0.4017], ["I", "4i", 0.0266, 0, 0.2598]], "relaxed_in": "r²SCAN+rVV10", "starting_structure": "a measured one from the Crystallography Open Database"}, "ground_state": {"method": "r²SCAN+rVV10", "program": "our DFT code", "energy_above_hull_meV_per_atom": 147, "magnetic_order": "none"}, "notes_on_the_results": {"notes": ["The band edges are HSE06's, by our DFT code, 3.6 eV apart. Aligned by the mean electrostatic potential, HSE06's valence-band top lies 0.68 eV below r²SCAN+rVV10's, and its conduction-band bottom 0.36 eV above r²SCAN+rVV10's, whose gap is 2.54 eV with the supercell's settings. These values leave out spin–orbit coupling, which narrows the ground state's gap by 0.05 eV. Unless it is said below, a deep level stays put while those edges move, so its depth changes by that edge's shift.", "The defect's levels aren't settled, since at a charge of +2, 0 and −2 a run didn't finish or didn't settle.", "The study goes on without counting those runs of the defect, so none of the numbers below is settled. The perfect crystal itself may gain by the distortion that one of the defect's states sets off. As the Fermi level rises through the gap, the defect's charge goes from 0 to −1, then −2. (0/−1) lies 2.57 eV above the valence-band top and 1.02 eV below the conduction-band bottom. (−1/−2) lies 2.97 eV above the valence-band top and 0.62 eV below the conduction-band bottom.", "At a charge of 0, one H atom nearby moves 2.7 Å, into the empty site, and then has 1 C at 1.11 Å, while 2 other H atoms move 1.4 Å, and 3 atoms have between them formed 2 C–C bonds of 1.51 Å. At a charge of −1, with one unpaired electron and 82% of the atoms' spin on five C, one H atom nearby moves 3.0 Å, into the empty site, and then has 1 C at 1.11 Å, while one other H atom moves 1.5 Å towards the site, and 3 atoms have between them formed 2 C–C bonds of 1.50 to 1.52 Å. At a charge of −2, one H atom nearby moves 3.0 Å, into the empty site, and then has 1 C at 1.11 Å, while one other H atom moves 1.5 Å towards the site, and 3 atoms have between them formed 2 C–C bonds of 1.51 Å.", "Formation energy, not settled: 1.23 eV with the Fermi level in mid-gap (1.23 eV at the valence-band top and −0.41 eV at the conduction-band bottom), with a chemical potential, counted from the element at 0 K, of 0.00 eV for C, in equilibrium with elemental C and solid CH₄ from the Materials Project. By these energies the crystal can't form from H₂, I₂ and O₂ at 1000 K and 1 bar (−0.71 eV for H, −1.06 eV for I and −1.10 eV for O), so, of the growths that its competing phases allow, the one that needs the least of those gases is taken, whether or not it is the best. Where the energy is below zero, the defect would form until it had moved the Fermi level. These energies put the crystal 147 meV per atom above its competing phases of other formulas, so it is taken as level with them, which narrows the chemical potentials' range or fixes them.", "At a charge of −1 the defect can capture a hole from the valence-band top, which frees 2.57 eV. Its luminescence isn't settled, since its levels aren't, so these numbers are only for information. The atoms then move, by 10.9 amu^½ Å in mass-weighted distance, and give 1.46 eV to phonons, so the emission peaks at 1.12 eV. Of that relaxation, 0.05 eV is the correction for the cell's size, mostly for the ions' polarisation beyond it. The motion and its forces are only those within the cell. By the forces that set off that motion, the phonons' mean energy is 23 meV, and so the Huang–Rhys factor is 63. That makes the band 0.43 eV wide at half its height in the cold, and 0.67 eV at 300 K. The two states' parabolas cross 0.21 eV up, which is the classical barrier to capture without light. Any error in HSE06's gap passes into these energies.", "At a charge of +2, 0 and −2 at least one starting structure didn't settle, or rearranged the whole cell, and is left out. It didn't settle on every site, so a lower one may have been missed."], "on_the_method": {"known_error": "This sort of defect wasn't checked systematically, but donors' levels deeper than 0.1 eV were 0.4 eV from measured ones on average, and anion vacancies' 0.6 eV; formation energies were 0.5 eV off for Schottky and Frenkel pairs, nearly all in halides, and a like calculation of neutral oxygen vacancies was 0.8 eV off."}}, "run_times": {"this_property": ["Our DFT code, r²SCAN single point, 2 runs (68 atoms): 10 s (20 k-points) and 17 s (60 k-points) on 16 vCPUs (AMD EPYC).", "Our DFT code, r²SCAN single point with band energies, 4 runs (68 atoms): from 12 s (20 k-points, bands at 10 k-points) to 24 s (20 k-points, bands at 31 k-points) on 16 vCPUs, summing to 70 s.", "Our DFT code, HSE06 single point with band energies (68 atoms, 20 k-points, bands at 1 k-point): 4.9 min on 32 vCPUs (Intel Xeon).", "Our DFT code, r²SCAN DFPT Γ-point phonons, permittivity and Born charges with their ground state (68 atoms, 24 k-points, further k-points of its own for the field's response): 6.0 min on 16 vCPUs (Intel Xeon).", "pydefect, finite-size charge corrections, 17 runs: 2 to 5 s each on 4 vCPUs, summing to 46 s.", "Its runs, timed or not, include those on the perfect crystal, and any on an element, but not those behind its hull of competing phases."]}}